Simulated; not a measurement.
{"formula": "Ca2LaNbO6", "space_group": "R3", "property": "point defect", "of": {"defect": "Nb vacancy"}, "method": {"name": "r²SCAN supercell at one k-point, searched from several starting structures in PBEsol, corrected for its size, and set against HSE06's band edges", "program": "VASP 6.6.1, with our DFT code for the band edges and the permittivity, and pydefect 0.10.1 for the correction"}, "notes": ["Only the nearest neighbours are listed, so longer bonds may be left out.", "The remaining notes are on the crystal's structure and ground state.", "The crystal lies 60 meV per atom above another structure of this formula, one built by analogy with a form of Ca₂NdNbO₆, in space group Pc.", "In a wide-gap oxide of Ti, V, Nb, Ta, Mo or W, the gap in r²SCAN is typically 0 to 15% below the measured edge of absorption, by our tests."], "caution": "Some of these results are doubtful; see the notes after them.", "structure": {"cell": {"a": 5.771, "c": 14.967}, "sites": [["Ca", "3a", 0, 0, 0], ["Ca", "3a", 0, 0, 0.4956], ["La", "3a", 0, 0, 0.2241], ["Nb", "3a", 0, 0, 0.71], ["O", "9b", 0.0163, 0.3926, 0.4383], ["O", "9b", 0.066, 0.6712, 0.2839]], "relaxed_in": "r²SCAN", "starting_structure": "a calculated one from the Alexandria database"}, "values": {"stable_charges": null, "transition_levels": null}, "ground_state": {"method": "r²SCAN", "program": "our DFT code", "energy_above_hull_meV_per_atom": 60, "magnetic_order": "none"}, "notes_on_the_results": {"notes": ["Charges from +3 to −5 were calculated, in a supercell of 60 atoms whose images lie 10.1 Å apart. There, at one mean-value k-point, away from Γ, VASP relaxed 74 defect structures with PBEsol, and then, with r²SCAN, the best at each charge that the defect held. A relaxation stops, often at its first step in the second functional, once it is predicted to gain under 4 meV more in the first or 8 meV in the second, and that gain is counted. One that runs out of steps may have up to 50 meV left. The size correction (after Kumagai and Oba) uses a static permittivity of 21.", "The band edges are HSE06's, by our DFT code, 5.3 eV apart. Aligned by the mean electrostatic potential, HSE06's valence-band top lies 0.71 eV below r²SCAN's, and its conduction-band bottom 0.42 eV above r²SCAN's, whose gap is 4.20 eV with the supercell's settings. Unless it is said below, a deep level stays put while those edges move, so its depth changes by that edge's shift.", "The defect's levels aren't settled, since at a charge of 0 and −4 the whole cell rearranged. Started from the same rearrangement, the perfect supercell gains nothing that matters in PBEsol, so the rearrangement is the defect's own, and reaches too far for this cell.", "The study goes on without counting those runs of the defect, so none of the numbers below is settled. As the Fermi level rises through the gap, the defect's charge goes from +3 to +2, then −1, then −4, then −5. (+3/+2) lies 1.03 eV above the valence-band top and 4.29 eV below the conduction-band bottom. (+2/−1) isn't settled: at a charge of 0, a state that holds its hole may be missing. Whatever that state's energy, the charges +1 and −1 cross 1.43 eV above the valence-band top and 3.90 eV below the conduction-band bottom, so the acceptor level is at least that deep. The charge of +2 may not be stable at all, since the state at a charge of 0 may lie lower. (−1/−4) isn't settled: it comes out 2.07 eV above the valence-band top and 3.25 eV below the conduction-band bottom, but would move towards the trapped hole's level by as much as that one is too deep, divided by its change of charge. The crossing (−1/−5) doesn't depend on that, and lies 2.29 eV above the valence-band top. (−4/−5) lies 2.94 eV above the valence-band top and 2.39 eV below the conduction-band bottom: its hole traps itself on a single O (one with 2 Ca and 1 La neighbours). That comes from the closed shell's own orbital, counted from the band edge, which avoids the self-interaction that spreads such a carrier. This level moves with that edge, so HSE06's shift is no part of its depth.", "At a charge of −5, its 6 nearest O (at first 1.95 to 2.09 Å away) move by 0.3 to 0.6 Å outwards. At a charge of −1, one O atom nearby moves 1.5 Å towards the site, and then has 2 O at 1.45 to 1.51 Å, while 3 other O atoms move 0.8 to 1.0 Å. At a charge of +2, with one unpaired electron and 83% of the atoms' spin on three O, one O atom nearby moves 2.3 Å, and then has 1 O at 1.48 Å, while 2 other O atoms move 1.2 to 1.5 Å, and 6 atoms have between them formed 3 O–O bonds of 1.39 to 1.48 Å. At a charge of +3, one O atom nearby moves 2.2 Å, and then has 1 O at 1.48 Å, while one other O atom moves 1.6 Å, and 6 atoms have between them formed 3 O–O bonds of 1.33 to 1.48 Å. At a charge of −4 the defect has the trapped hole. 78% of its orbital is on one O, with 7% on another O nearby. The first O's bond to La, of 2.16 Å, lengthens by 0.29 Å, and its 2 bonds to Ca, of 2.19 to 2.23 Å, lengthen by between 0.07 and 0.12 Å. Farther out, one Ca at 3.48 Å moves most, by 0.62 Å inwards.", "Formation energy, not settled: 3.92 eV with the Fermi level in mid-gap (2.72 eV at the valence-band top and −9.11 eV at the conduction-band bottom), under the conditions of growth that favour the defect most, with a chemical potential, counted from the element at 0 K, of −8.70 eV for Nb, in equilibrium with O₂ gas at 1000 K and 1 bar, solid CaO from the Materials Project and solid Ca₄Nb₂O₉ from the Materials Project. Under the conditions that favour it least, it costs 8.31 eV more. Where the energy is below zero, the defect would form until it had moved the Fermi level. These energies put the crystal 56 meV per atom above its competing phases of other formulas, so it is taken as level with them, which narrows the chemical potentials' range or fixes them.", "At a charge of −4 the defect can capture an electron from the conduction-band bottom, which frees 2.39 eV. Its luminescence isn't settled, since its levels aren't, so these numbers are only for information. The atoms then move, by 10.9 amu^½ Å in mass-weighted distance, and give 0.67 eV to phonons, so the emission peaks at 1.72 eV. Of that relaxation, 0.03 eV is the correction for the cell's size, mostly for the ions' polarisation beyond it. The motion and its forces are only those within the cell. By the forces that set off that motion, the phonons' mean energy is 52 meV, and so the Huang–Rhys factor is 13. That makes the band 0.44 eV wide at half its height in the cold, and 0.50 eV at 300 K. The two states' parabolas cross 1.1 eV up, which is the classical barrier to capture without light. Any error in HSE06's gap passes into these energies.", "At a charge of 0, −1, −2 and −3 at least one starting structure didn't settle, or rearranged the whole cell, and is left out. At a charge of −3 or above, the vacancy's holes can bond the anions around it in many ways. So further starting structures brought those anions together, or moved one towards the empty site. The most promising new structures, if any, were also relaxed in r²SCAN, and count where it finds them clearly lower. A still lower one isn't ruled out. At a charge of −5 the correction for the cell's size is 3.7 eV. It takes the charge as a point, and hasn't been tested here at so high a charge, so what rests on that state is less sure than usual.", "These further numbers aren't settled. States at a charge of 0 and −4 aren't counted, since the whole cell rearranged. If they are counted, then by r²SCAN's own states, at +3, +2, +1, 0, −1, −2, −3, −4 and −5, without the trapped one, (+2/0) lies 1.27 eV above the valence-band top, (0/−1) lies 2.06 eV above the valence-band top, (−1/−4) lies 2.16 eV above the valence-band top and (−4/−5) lies 2.66 eV above the valence-band top."], "on_the_method": {"known_error": "This sort of defect wasn't checked systematically, but donors' levels deeper than 0.1 eV were 0.4 eV from measured ones on average, and anion vacancies' 0.6 eV; formation energies were 0.5 eV off for Schottky and Frenkel pairs, nearly all in halides, and a like calculation of neutral oxygen vacancies was 0.8 eV off."}}, "run_times": {"this_property": ["Our DFT code, r²SCAN single point (10 atoms, 4×4×4 k-mesh): 8 s on 4 vCPUs (AMD EPYC).", "Our DFT code, HSE06 single point with band energies (10 atoms, 50 k-points, bands at 6 k-points): 46 s on 16 vCPUs (AMD EPYC).", "Our DFT code, r²SCAN single point with band energies (10 atoms, 5×5×5 k-mesh, bands at 4 k-points): 9 s on 4 vCPUs (AMD EPYC).", "Our DFT code, r²SCAN DFPT Γ-point phonons, permittivity and Born charges with their ground state (10 atoms, 4×4×4 k-mesh, further k-points of its own for the field's response): 19 s on 16 vCPUs (AMD EPYC).", "pydefect, finite-size charge corrections, 90 runs: 1 to 4 s each on 4 vCPUs, summing to 3.6 min.", "Its runs, timed or not, include those on the perfect crystal, and any on an element, but not those behind its hull of competing phases."]}}